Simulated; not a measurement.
{"formula": "Sc6Si5", "space_group": "Ibam", "property": "electric field gradients and quadrupole couplings", "method": {"name": "r²SCAN", "program": "dft", "known_error": "In our tests on 74 crystals, 83 quadrupole couplings of various elements lay typically 10% from the measured ones, and within 25% four times in five, though small ones can be far off."}, "notes": ["The gradients are for atoms at rest. Vzz is the tensor's principal value of largest size. A coupling is the size of eQVzz/h, for the isotope's tabulated quadrupole moment Q (Stone, IAEA, INDC(NDS)-0833, 2021). A site's number counts its element's sites in the structure's order."], "caution": "Some of these results are doubtful; see the notes after them.", "structure": {"cell": {"a": 8.242, "b": 17.545, "c": 5.752}, "sites": [["Sc", "8g", 0, 0.3076, 0.25], ["Sc", "8j", 0.1259, 0.138, 0], ["Sc", "8j", 0.2468, 0.44, 0], ["Si", "4a", 0, 0, 0.25], ["Si", "8j", 0.0817, 0.5675, 0], ["Si", "8j", 0.1952, 0.7918, 0]], "relaxed_in": "r²SCAN", "starting_structure": "a guess, made by putting other elements into another crystal's structure, and relaxing or resizing it with learned potentials"}, "values": {"sites": {"Sc1": {"Vzz_1e21_V_per_m2": 2.06, "asymmetry": 0.06, "Vzz_axis": "towards a neighbouring Si", "isotope": "45Sc", "quadrupole_coupling_size_MHz": 11.0, "highest_NQR_line_MHz": 2.35}, "Sc2": {"Vzz_1e21_V_per_m2": -1.48, "asymmetry": 0.21, "Vzz_axis": "towards a neighbouring Si", "isotope": "45Sc", "quadrupole_coupling_size_MHz": 7.88, "highest_NQR_line_MHz": 1.68}, "Sc3": {"Vzz_1e21_V_per_m2": 2.64, "asymmetry": 0.37, "Vzz_axis": "along c", "isotope": "45Sc", "quadrupole_coupling_size_MHz": 14.0, "highest_NQR_line_MHz": 2.96}, "Si1": {"Vzz_1e21_V_per_m2": 5.77, "asymmetry": 0.62}, "Si2": {"Vzz_1e21_V_per_m2": -5.51, "asymmetry": 0.31}, "Si3": {"Vzz_1e21_V_per_m2": -3.38, "asymmetry": 0.75}}}, "ground_state": {"method": "r²SCAN", "program": "dft", "energy_above_hull_meV_per_atom": 99, "magnetic_order": "none"}, "notes_on_the_results": {"notes": ["At Si1, Si2 and Si3, a coarser mesh of k-points may change the gradient by up to a quarter, or by 0.04 × 10²¹ V/m² where it is small."]}, "run_times": {"this_property": ["r²SCAN single point with electric field gradients, 2 runs (22 atoms): 11 s (240 k-points) and 18 s (480 k-points) on 16 vCPUs (AMD EPYC)."]}}